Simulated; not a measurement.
{"formula": "AgBiTe2", "space_group": "R-3m", "property": "phonon-limited electrical resistivity", "method": {"name": "An attempt at harmonic phonons and their coupling to the electrons by linear response in PBEsol, with spin–orbit coupling, and then at the Boltzmann equation, whose result our own script scales to the converged plasma energy", "program": "dft"}, "notes": ["The second relaxation and the linear response have no dispersion forces.", "The second relaxation has no spin–orbit coupling.", "It's in PBEsol since we don't run r²SCAN's linear response with spin–orbit coupling.", "The remaining notes are on the crystal's structure and ground state.", "r²SCAN+rVV10 puts Cu's and Ag's filled d levels too high, so such a compound's gap is typically 0.6 to 1.1 eV too narrow, and can close."], "caution": "Some of these results are doubtful; see the notes after them.", "values": {"resistivity_300K_microohm_cm": null}, "structure": {"cell": {"a": 4.382, "c": 20.952}, "sites": [["Ag", "3a", 0, 0, 0], ["Bi", "3b", 0, 0, 0.5], ["Te", "6c", 0, 0, 0.2559]], "relaxed_in": "r²SCAN+rVV10", "starting_structure": "a calculated one from the Materials Project"}, "ground_state": {"method": "r²SCAN+rVV10", "program": "dft", "energy_above_hull_meV_per_atom": 13, "magnetic_order": "none"}, "notes_on_the_results": {"notes": ["No value is given. Its phonons are real at the calculated wavevectors but come out imaginary between them, as they do in a crystal that is nearly unstable, or on a mesh that is too coarse. There were 4 runs, in which the phonons' mesh, the k-points and the Fermi surface's mesh stood for supercells of the following widths. At 12, 37 and 97 Å, some phonons came out imaginary between the calculated wavevectors, and λ was 0.31. At 14, 29 and 115 Å, some phonons came out imaginary between the calculated wavevectors, and λ was 0.45. At 17, 34 and 102 Å, a calculated phonon was imaginary, at 1.6i meV. At 19, 38 and 113 Å, some phonons came out imaginary between the calculated wavevectors, and λ was 0.49. No larger mesh was tried, by our limits on a calculation's memory and time.", "The run for the linear response has 5.8 times as many states at the Fermi level as the ground state's, so its coupling could be that of another state. Relaxed again, its volume is 3.0% smaller. The run's numbers follow all the same. They may be far off.", "The DFT code relaxed the crystal again in PBEsol, where its volume is 3.0% smaller. Linear response gave its harmonic phonons and their coupling to the electrons, with spin–orbit coupling, on a mesh that stands for a supercell 19 Å wide. The electrons' smearing of 0.4 eV, with which the phonons were calculated, can hide a weak charge-density wave. For the sums over the Fermi surface, the phonons and their coupling were interpolated onto a much denser mesh.", "By the Boltzmann equation, phonons give a perfect crystal 116 μΩ cm at 300 K, as the inverse of its mean conductivity. It is 123 in the plane of a and b, and 105 along c.", "Carriers, in PBEsol: a plasma energy of 2.19 eV, 0.21 states per eV per atom at the Fermi level, and a root mean square speed of 0.50 × 10⁶ m/s. The plasma energy is a root mean square over directions. It is 2.11 in the plane of a and b, and 2.34 along c.", "Scattering: λ = 0.49, and λ_tr = 0.54 with each collision counted by how much it turns the current. Half of λ_tr comes from phonons under 5.5 meV. The lifetime, by Drude's formula, is 8.77 fs.", "In μΩ cm, the resistivity is 1207 λ_tr over the square of the plasma energy in eV, times 0.99 for how fully 300 K excites the phonons, and times 0.86 for the rest: the current favours the states that scatter least, and the bands change within kT of the Fermi level. With only the temperature and the phonons' excitation changed, as in Ziman's formula, it rises by 0.338% per K at 300 K, and falls to 27.4 μΩ cm at 77 K, where that formula errs high. Half of the resistivity at 77 K comes from phonons under 5.2 meV.", "The mean free path, weighted by the current, is 5.21 nm. A square wire 8 nm wide along c, the best of three directions at right angles, would have 163 μΩ cm, if its walls scatter every electron diffusely. Wires in other directions may differ: in our two tests on cubic metals, they gave up to 7% more in NiAl, and about twice as much in ReO₃.", "By Drude's formula, the resistivity is scaled from the plasma energy on the Fermi surface's mesh to the converged one. The mean free path isn't scaled, and its change with the mesh isn't given. With an eighth of the points on the mesh for the Fermi surface, the resistivity comes out 2% lower, and changes by up to 2% along single directions, and the wire's differs by 2%. The full mesh's density of states is within 3% of the converged one. These numbers are from the run at 19, 38 and 113 Å. The usual correction of the interpolated phonons, from a finer mesh of k-points, couldn't be had, so they are interpolated plainly, which can put λ a fifth or more off.", "The remaining notes are on the crystal's structure and ground state.", "Learned potentials relaxed some other structures of this formula and put them higher, and DFT didn't calculate them, so one may still be lower."], "on_the_method": {"known_error": "In our tests on 16 heavy metals it gave 0.6 to 1.3 times the measured resistivities, and typically 0.85 times. Those runs had passed the checks that this one failed."}}, "run_times": {"this_property": ["PBEsol single point (4 atoms, 108 k-points): 4 s on 4 vCPUs (AMD EPYC).", "PBEsol relaxation, 2 runs (4 atoms): 7 s (196 k-points, 5 steps) and 8 s (392 k-points, 4 steps) on 4 vCPUs (AMD EPYC).", "PBEsol relaxation (4 atoms, 2,048 k-points, 4 steps): 10 s on 16 vCPUs (AMD EPYC).", "PBEsol+SOC DFPT electron–phonon coupling with its ground state, Boltzmann resistivity and Eliashberg equations, 3 runs (4 atoms): from 16 min (432 k-points, 16-point q-mesh, 8,192-point fine k- and q-mesh) to 1.8 h (200 k-points, 25-point q-mesh, 12,800-point fine k- and q-mesh) on 60 vCPUs (Intel Xeon), summing to 2.6 h.", "PBEsol+SOC DFPT electron–phonon coupling with its ground state, Boltzmann resistivity and Eliashberg equations, completed despite an imaginary phonon (4 atoms, 256 k-points, 32-point q-mesh, 6,912-point fine k- and q-mesh): 34 min on 60 vCPUs (Intel Xeon).", "Together these used 188 vCPU-hours."]}}